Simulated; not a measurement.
{"formula": "Ca2Sb", "space_group": "I4/mmm", "property": "point defect", "of": {"defect": "Ge on Sb's site"}, "method": {"name": "HSE06 supercell at one k-point, with the atoms held where r²SCAN+rVV10 left them after a search in PBEsol, and corrected for its size", "program": "VASP 6.6.1, with our DFT code for the band gap and the permittivities, and pydefect 0.10.1 for the correction", "known_error": "Only two deep acceptors' levels were checked, which were 0.06 and 0.13 eV deeper than measured; those tests had no host whose gap r²SCAN closes."}, "notes": ["Charges from +1 to −1 were calculated, in a supercell of 48 atoms whose images lie 9.5 Å apart. There, at one mean-value k-point, away from Γ, VASP relaxed eight defect structures with PBEsol, and then, with r²SCAN+rVV10, the best at each charge that the defect held. A relaxation stops, often at its first step in the second functional, once it is predicted to gain under 4 meV more in the first or 8 meV in the second, and that gain is counted. One that runs out of steps may have up to 50 meV left. The size correction (after Kumagai and Oba) uses a static permittivity of 17 to 20 by axis, from our DFT code's perturbation theory with r²SCAN. That functional gives this crystal a direct gap of only 0.19 eV, so the permittivity is a rough one, from a coarse k-mesh that avoids the points of high symmetry.", "Only the nearest neighbours are listed, so longer bonds may be left out."], "caution": "Some of these results are doubtful; see the notes after them.", "structure": {"cell": {"a": 4.74, "c": 16.645}, "sites": [["Ca", "4c", 0, 0.5, 0], ["Ca", "4e", 0, 0, 0.1752], ["Sb", "4e", 0, 0, 0.3644]], "relaxed_in": "r²SCAN+rVV10", "starting_structure": "a calculated one from the Materials Project"}, "values": {"host_band_gap_eV": 0.43}, "ground_state": {"method": "r²SCAN+rVV10", "program": "our DFT code", "energy_above_hull_meV_per_atom": 0, "magnetic_order": "none"}, "notes_on_the_results": {"notes": ["VASP then ran HSE06 on two of the defect's structures and on the perfect cell, with the atoms held. Those are the states that were stable in r²SCAN or might become so, and the hybrid hasn't tested any other charge. The valence-band top is the perfect cell's highest level, moved by r²SCAN's step from its k-point to the true top, and the gap of 0.4 eV is HSE06's by our DFT code. Spin–orbit coupling is left out, and may narrow that gap by up to a few tenths of an eV.", "A carrier that is widely spread in r²SCAN isn't shown to be localised in the hybrid. In so small a cell its exchange with itself and the size correction then make its level too deep, so that isn't settled. In our tests such acceptors came out 0.15 to 0.35 eV deeper than measured.", "As the Fermi level rises through the gap, the defect's charge goes from 0 to −1. (0/−1) isn't settled, and came out 0.21 eV above the valence-band top and 0.22 eV below the conduction-band bottom. No positive state was found to be stable in the gap.", "Counting from the valence-band top, the study from r²SCAN+rVV10's energies, in the same gap, has (0/−1) not settled.", "At a charge of −1, it has 9 Ca at 3.06 to 3.31 Å, where Sb had 9 Ca at 3.15 to 3.42 Å. At a charge of 0, with one unpaired electron, it has 9 Ca at 3.08 to 3.32 Å, where Sb had 9 Ca at 3.15 to 3.42 Å.", "Not every starting structure settled in the search for a distortion that traps a hole at a charge of −1, so a lower state at a charge of 0 may have been missed.", "The remaining notes are on the crystal's structure and ground state.", "In r²SCAN+rVV10, a gap as narrow as this crystal's is often half the real one, or less."]}, "run_times": {"this_property": ["Our DFT code, r²SCAN single point, 2 runs (6 atoms): 4 s (75 k-points) and 7 s (243 k-points) on 4 vCPUs (AMD EPYC).", "Our DFT code, r²SCAN single point with band energies, 2 runs (6 atoms, 147 k-points): 8 s (bands at 10 k-points) and 9 s (bands at 67 k-points) on 4 vCPUs (AMD EPYC).", "Our DFT code, HSE06 single point with band energies, 2 runs (6 atoms, 72 k-points): 44 s (bands at 2 k-points) and 61 s (bands at 3 k-points) on 16 vCPUs (Intel Xeon).", "Our DFT code, r²SCAN single point with band energies (6 atoms, 147 k-points, bands at 4 k-points): 11 s on 4 vCPUs (Intel Xeon).", "Our DFT code, r²SCAN DFPT permittivity and Born charges with their ground state (6 atoms, 75 k-points): 7.8 min on 4 vCPUs (Intel Xeon).", "Our DFT code, r²SCAN DFPT Γ-point phonons with their ground state (6 atoms, 75 k-points): 21 min on 4 vCPUs (Intel Xeon).", "pydefect, finite-size charge corrections, 8 runs: 2 to 3 s each on 4 vCPUs, summing to 23 s.", "Its runs, timed or not, include those on the perfect crystal, and the semilocal search for the defect's structures."]}}